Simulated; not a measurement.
{"formula": "Sb2TeSe2", "space_group": "R3m", "property": "band gap", "method": {"name": "HSE06, without phonons or spin–orbit coupling, but for the values that name the coupling", "program": "dft"}, "notes": ["The change that spin–orbit coupling makes to the gap is from HSE06 made self-consistent with it.", "The gap with the coupling is the one to compare with measurement.", "In our tests on 16 gaps under 4 eV, HSE06 with the coupling was 0.2 eV narrower than measured on average, and it can be 1 eV narrower in an ionic crystal.", "The remaining notes are on the crystal's structure and ground state.", "The ground state's two gaps alone don't show whether spin–orbit coupling has inverted the bands."], "caution": "Some of these results are doubtful; see the notes after them.", "structure": {"cell": {"a": 4.116, "c": 29.681}, "sites": [["Sb", "3a", 0, 0, 0], ["Sb", "3a", 0, 0, 0.2097], ["Te", "3a", 0, 0, 0.3928], ["Se", "3a", 0, 0, 0.6041], ["Se", "3a", 0, 0, 0.8258]], "relaxed_in": "r²SCAN+rVV10", "starting_structure": "a calculated one from the Materials Project"}, "values": {"band_gap_eV": 0.64, "gap_type": "direct", "valence_top_at": "Γ", "conduction_bottom_at": "Γ", "least_direct_gap_eV": 0.64, "band_gap_with_spin_orbit_eV": 0.33, "least_direct_gap_with_spin_orbit_eV": 0.33}, "ground_state": {"method": "r²SCAN+rVV10", "program": "dft", "energy_above_hull_meV_per_atom": 9, "band_gap_eV": 0.55, "band_gap_with_spin_orbit_eV": 0.22, "magnetic_order": "none"}, "notes_on_the_results": {"notes": ["In so narrow a gap the coupling may have inverted the bands, which this calculation doesn't check.", "The remaining notes are on the crystal's structure and ground state.", "Learned potentials relaxed some other structures of this formula and put them higher, and DFT didn't calculate them, so one may still be lower."], "on_the_method": {"known_error": "In our tests on 27 semiconductors to which it gave under 1 eV, HSE06 missed the measured gap by 0.2 eV on average."}}, "run_times": {"this_property": ["HSE06 single point with band energies (5 atoms, 121 k-points, bands at 7 k-points): 1.9 min on 16 vCPUs (AMD EPYC).", "HSE06+SOC single point with band energies, 4 runs (5 atoms, 121 k-points): from 5.5 min (bands at 1 k-point) to 14 min (bands at 11 k-points) on 16 vCPUs, summing to 37 min.", "Together these used 10 vCPU-hours."]}}